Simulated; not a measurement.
{"formula": "Mn2Rh9Pd", "space_group": "P4/mmm", "property": "magnetic moments under pressure", "method": {"name": "r²SCAN, from cells of slightly less and more volume with the shape and atoms relaxed, at 0 K", "program": "dft", "known_error": "In our tests of r²SCAN on three strongly magnetic metals, the net moment's fall with pressure was within 12% of the measured one in two of them, but three times too small in YFe₂, and in 29 crystals whose d ln m/d ln V was 1 or more, another meta-GGA found no magnetic order in half, and typically differed by a factor of two in the rest."}, "notes": ["The remaining notes are on the crystal's structure and ground state.", "r²SCAN can give a metal moments that are too large, or that the real one lacks, and can choose the wrong order."], "values": {"log_moment_slope_with_log_volume": 1.41, "hydrostatic_bulk_modulus_GPa": 226}, "structure": {"cell": {"a": 3.803, "c": 11.462}, "sites": [["Mn", "2g", 0, 0, 0.3336], ["Rh", "1c", 0.5, 0.5, 0], ["Rh", "2e", 0, 0.5, 0.5], ["Rh", "2h", 0.5, 0.5, 0.3347], ["Rh", "4i", 0, 0.5, 0.1692], ["Pd", "1a", 0, 0, 0]], "relaxed_in": "r²SCAN", "starting_structure": "a calculated one from the Alexandria database"}, "ground_state": {"method": "r²SCAN", "program": "dft", "energy_above_hull_meV_per_atom": 66, "magnetic_order": "antiferromagnetic"}, "notes_on_the_results": {"notes": ["With 2% less and more volume (steps of 0.02 in ln V), and the shape and atoms relaxed, in the same magnetic order, the pressure changes by +4.76 and −4.29 GPa, which is a bulk modulus of 226 GPa. Each 1% of volume changes a by 0.34% and c by 0.33%.", "The integral of the spin density's size, which is 0.89 μB per atom, changes by −2.79% when squeezed and by +2.85% when stretched, so d ln m/d ln V is 1.41."]}, "run_times": {"this_property": ["r²SCAN relaxation in a fixed cell, 5 runs (24 atoms, 324 k-points, spin-polarised): from 54 s (1 step) to 2.0 min (3 steps) on 16 vCPUs (Intel Xeon), summing to 7.9 min."]}}